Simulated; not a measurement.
{"formula": "Al4SiC4", "space_group": "P6_3mc", "property": "point defect", "of": {"defect": "B on Si's site"}, "method": {"name": "r²SCAN supercell at one k-point, searched from several starting structures in PBEsol, corrected for its size, and set against HSE06's band edges", "program": "VASP 6.6.1, with our DFT code for the band edges and the permittivity, and pydefect 0.10.1 for the correction", "known_error": "Twenty-four acceptors' levels were 0.26 eV from measured ones on average, and mostly too deep, and localised holes were up to 0.8 eV too deep; formation energies were 0.5 eV off for Schottky and Frenkel pairs, nearly all in halides, and a like calculation of neutral oxygen vacancies was 0.8 eV off."}, "notes": ["Charges from +1 to −1 were calculated, in a supercell of 126 atoms whose images lie 8.7 Å apart. There, at one mean-value k-point, away from Γ, VASP relaxed ten defect structures with PBEsol, and then, with r²SCAN, the best at each charge that the defect held. A relaxation stops, often at its first step in the second functional, once it is predicted to gain under 4 meV more in the first or 8 meV in the second, and that gain is counted. One that runs out of steps may have up to 50 meV left. The size correction (after Kumagai and Oba) uses a static permittivity of 13.6 to 16.2 by axis.", "Aligned by the mean electrostatic potential, HSE06's valence-band top lies 0.50 eV below r²SCAN's, and its conduction-band bottom 0.03 eV below r²SCAN's, whose gap is 1.47 eV with the supercell's settings. Unless it is said below, a deep level stays put while those edges move, so its depth changes by that edge's shift.", "Only the nearest neighbours are listed, so longer bonds may be left out.", "The remaining notes are on the crystal's structure and ground state.", "The gap in r²SCAN is typically 20 to 30% too narrow, by our tests."], "caution": "Some of these results are doubtful; see the notes after them.", "values": {"host_band_gap_eV": 1.94, "stable_charges": [0, -1], "further_charges_may_be_stable": true, "transition_levels": [{"charges": "0/-1", "above_valence_band_eV": 0.47, "below_conduction_band_eV": 1.46, "kind": "hole localised at the defect"}], "formation_energy_with_fermi_level_at_valence_band_top_eV": {"+1": 3.49, "0": 3.04, "-1": 3.51}, "formation_energy_with_fermi_level_in_mid_gap_eV": 2.54, "growth_for_these_energies": {"favours_the_defect": "most", "chemical_potentials_from_elements_at_0_K_eV": {"B": -0.38, "Si": -0.6}, "in_equilibrium_with": ["the phases into which the crystal would decompose, in its place", "elemental C", "solid Al₄C₃ from the Materials Project", "solid SiC from the Materials Project", "solid Al₃BC₃ from the Materials Project"]}, "unpaired_electrons": {"0": 1, "-1": 0}, "capture_of_a_carrier": {"charge_before": 0, "captures": "electron", "zero_phonon_line_eV": 1.46, "relaxation_energy_eV": 0.63, "mean_phonon_energy_meV": 65, "huang_rhys_factor": 9.6, "classical_barrier_to_nonradiative_capture_eV": 0.27, "emission_peak_if_radiative_eV": 0.83, "emission_width_at_300_K_eV": 0.52}}, "structure": {"cell": {"a": 3.276, "c": 21.689}, "sites": [["Al", "2a", 0, 0, 0], ["Al", "2b", "1/3", "2/3", 0.0849], ["Al", "2b", "1/3", "2/3", 0.3035], ["Al", "2b", "1/3", "2/3", 0.8956], ["Si", "2a", 0, 0, 0.1858], ["C", "2a", 0, 0, 0.1], ["C", "2a", 0, 0, 0.3488], ["C", "2b", "1/3", "2/3", 0.2132], ["C", "2b", "1/3", "2/3", 0.9836]], "relaxed_in": "r²SCAN", "starting_structure": "a measured one from the Crystallography Open Database"}, "ground_state": {"method": "r²SCAN", "program": "our DFT code", "energy_above_hull_meV_per_atom": 51, "magnetic_order": "none"}, "notes_on_the_results": {"notes": ["At the level (0/−1) the hole is localised on a single C (one with 2 Al and 2 Si neighbours). Its energy is taken from the orbital that it empties, in the distorted cell with that orbital filled, since r²SCAN would spread it out, and moves with the valence-band top from r²SCAN to HSE06. It isn't known whether the defect can turn positive, since no starting structure put a second hole into the first one's distortion.", "At a charge of −1, it has 3 C at 1.60 to 1.74 Å, where Si had 4 C at 1.86 to 1.98 Å (of which 1 C is now 2.76 Å away), and lies 0.5 Å off the site. At a charge of 0 the defect has the localised hole. 52% of its orbital is on one C, with 9% on another C nearby. The first C's 2 bonds to Si, of 1.90 Å, lengthen by 0.01 Å, and its 2 bonds to Al, of 1.91 to 2.14 Å, lengthen by between 0.04 and 0.37 Å.", "At a charge of +1 it or the atoms near it can rearrange, but the best such structure that was found misses being stable by 0.45 eV where it comes nearest: it has 4 C at 1.57 to 2.11 Å, where Si had 4 C at 1.86 to 1.98 Å, and lies 0.5 Å off the site, and one C atom has moved 0.8 Å towards the defect's site.", "These energies put the crystal 51 meV per atom above its competing phases of other formulas, so it is taken as level with them, which narrows the chemical potentials' range or fixes them.", "At a charge of 0 the defect can capture an electron from the conduction-band bottom, which frees 1.46 eV. The atoms then move, by 2.1 amu^½ Å in mass-weighted distance, and give 0.63 eV to phonons, so the emission peaks at 0.83 eV. Of that relaxation, 0.09 eV is the correction for the cell's size, mostly for the ions' polarisation beyond it. The motion and its forces are only those within the cell. By the forces that set off that motion, the phonons' mean energy is 65 meV, and so the Huang–Rhys factor is 9.6. That makes the band 0.48 eV wide at half its height in the cold, and 0.52 eV at 300 K. The two states' parabolas cross 0.27 eV up, which is the classical barrier to capture without light. Any error in HSE06's gap passes into these energies. Stiff modes rule the phonons' mean energy, so the Huang–Rhys factor is a lower bound. In our tests in GaN, this method's emission peaks were 0.15 to 0.9 eV too low.", "No growth is in equilibrium with so unstable a crystal. Its own atoms' chemical potentials are on average 0.05 eV higher than those that are used, and one element's may be many times that, which would shift the formation energies, but not the levels.", "The remaining notes are on the crystal's structure and ground state.", "Learned potentials relaxed some other structures of this formula and put them higher, and DFT didn't calculate them, so one may still be lower."]}, "run_times": {"this_property": ["Our DFT code, r²SCAN single point (18 atoms, 98 k-points): 9 s on 4 vCPUs (Intel Xeon).", "Our DFT code, HSE06 single point (18 atoms, 128 k-points): 42 s on 16 vCPUs (AMD EPYC).", "Our DFT code, r²SCAN single point with band energies (18 atoms, 162 k-points, bands at 4 k-points): 12 s on 4 vCPUs (AMD EPYC).", "Our DFT code, r²SCAN DFPT Γ-point phonons, permittivity and Born charges with their ground state (18 atoms, 128 k-points, further k-points of its own for the field's response): 30 s on 16 vCPUs (AMD EPYC).", "pydefect, finite-size charge corrections, 17 runs: 2 to 7 s each on 4 vCPUs (AMD EPYC), summing to 61 s.", "Its runs, timed or not, include those on the perfect crystal, and any on an element, but not those behind its hull of competing phases."]}}